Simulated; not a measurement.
{"formula": "Hf2RhIrBi2", "space_group": "Pm", "property": "electric field gradients and quadrupole couplings", "method": {"name": "r²SCAN", "program": "dft", "known_error": "These runs use's own PAW data, which differ from the ground state's."}, "notes": ["Spin–orbit coupling is left out, which can move the gradients at and beside Hf, Ir and Bi. In our tests it moved some heavy elements' by next to nothing, and Bi's in Bi₂Se₃ by over half.", "The remaining notes are on the crystal's structure and ground state.", "The ground state's band edges weren't searched for again with spin–orbit coupling, so its gap with that may be too wide. The ground state's two gaps alone don't show whether spin–orbit coupling has inverted the bands.", "Without spin–orbit coupling, the gap in r²SCAN of a compound of Pb, Bi or Po can be far wider than the real one, as it is in PbTe and Bi₂Te₃."], "caution": "Some of these results are doubtful; see the notes after them.", "values": {"sites": {"Hf1": {"Vzz_1e21_V_per_m2": -4.66, "asymmetry": 0.98, "isotope": "177Hf", "quadrupole_coupling_size_MHz": 380, "highest_NQR_line_MHz": 73.0}, "Hf2": {"Vzz_1e21_V_per_m2": 4.27, "asymmetry": 0.23, "isotope": "177Hf", "quadrupole_coupling_size_MHz": 348, "highest_NQR_line_MHz": 74.2}, "Hf3": {"Vzz_1e21_V_per_m2": 3.76, "asymmetry": 0.12, "isotope": "177Hf", "quadrupole_coupling_size_MHz": 307, "highest_NQR_line_MHz": 65.6}, "Hf4": {"Vzz_1e21_V_per_m2": 0.46, "asymmetry": 0.9, "isotope": "177Hf", "quadrupole_coupling_size_MHz": 37.4, "highest_NQR_line_MHz": 7.32}, "Hf5": {"Vzz_1e21_V_per_m2": -4.14, "asymmetry": 0.11, "isotope": "177Hf", "quadrupole_coupling_size_MHz": 337, "highest_NQR_line_MHz": 72.2}, "Hf6": {"Vzz_1e21_V_per_m2": -4.77, "asymmetry": 0.94, "isotope": "177Hf", "quadrupole_coupling_size_MHz": 389, "highest_NQR_line_MHz": 75.4}, "Hf7": {"Vzz_1e21_V_per_m2": -4.48, "asymmetry": 0.99, "isotope": "177Hf", "quadrupole_coupling_size_MHz": 365, "highest_NQR_line_MHz": 70.1}, "Hf8": {"Vzz_1e21_V_per_m2": 3.64, "asymmetry": 0.12, "isotope": "177Hf", "quadrupole_coupling_size_MHz": 296, "highest_NQR_line_MHz": 63.4}, "Rh1": {"Vzz_1e21_V_per_m2": -0.14, "asymmetry": 0.08}, "Rh2": {"Vzz_1e21_V_per_m2": 0.063, "asymmetry": 0.41}, "Rh3": {"Vzz_1e21_V_per_m2": 0.086, "asymmetry": 0.73}, "Rh4": {"Vzz_1e21_V_per_m2": -0.161, "asymmetry": 0.37}, "Ir1": {"Vzz_1e21_V_per_m2": 0.36, "asymmetry": 0.2, "isotope": "191Ir", "quadrupole_coupling_size_MHz": 7.08, "highest_NQR_line_MHz": 3.56}, "Ir2": {"Vzz_1e21_V_per_m2": 0.199, "asymmetry": 0.99, "isotope": "191Ir", "quadrupole_coupling_size_MHz": 3.92, "highest_NQR_line_MHz": 2.26}, "Ir3": {"Vzz_1e21_V_per_m2": -0.124, "asymmetry": 0.74, "isotope": "191Ir", "quadrupole_coupling_size_MHz": 2.45, "highest_NQR_line_MHz": 1.33}, "Ir4": {"Vzz_1e21_V_per_m2": 0.28, "asymmetry": 0.55, "isotope": "191Ir", "quadrupole_coupling_size_MHz": 5.47, "highest_NQR_line_MHz": 2.87}, "Bi1": {"Vzz_1e21_V_per_m2": 7.71, "asymmetry": 0.12, "Vzz_axis": "towards a neighbouring Ir", "isotope": "209Bi", "quadrupole_coupling_size_MHz": 78.7, "highest_NQR_line_MHz": 13.1}, "Bi2": {"Vzz_1e21_V_per_m2": 9.46, "asymmetry": 0.99, "isotope": "209Bi", "quadrupole_coupling_size_MHz": 96.5, "highest_NQR_line_MHz": 14.7}, "Bi3": {"Vzz_1e21_V_per_m2": -9.87, "asymmetry": 0.83, "Vzz_axis": "at 34° to its shortest bond (to Rh)", "isotope": "209Bi", "quadrupole_coupling_size_MHz": 101, "highest_NQR_line_MHz": 15.8}, "Bi4": {"Vzz_1e21_V_per_m2": -8.17, "asymmetry": 0.05, "Vzz_axis": "towards a neighbouring Rh", "isotope": "209Bi", "quadrupole_coupling_size_MHz": 83.4, "highest_NQR_line_MHz": 13.9}, "Bi5": {"Vzz_1e21_V_per_m2": -9.81, "asymmetry": 0.95, "Vzz_axis": "along b", "isotope": "209Bi", "quadrupole_coupling_size_MHz": 100, "highest_NQR_line_MHz": 15.4}, "Bi6": {"Vzz_1e21_V_per_m2": 1.28, "asymmetry": 0.28, "Vzz_axis": "at 44° to its shortest bond (to Ir)", "isotope": "209Bi", "quadrupole_coupling_size_MHz": 13.0, "highest_NQR_line_MHz": 2.16}, "Bi7": {"Vzz_1e21_V_per_m2": 8.25, "asymmetry": 0.12, "Vzz_axis": "towards a neighbouring Ir", "isotope": "209Bi", "quadrupole_coupling_size_MHz": 84.2, "highest_NQR_line_MHz": 14.0}, "Bi8": {"Vzz_1e21_V_per_m2": 9.4, "asymmetry": 0.18, "Vzz_axis": "towards a neighbouring Ir", "isotope": "209Bi", "quadrupole_coupling_size_MHz": 95.9, "highest_NQR_line_MHz": 15.9}}}, "structure": {"cell": {"a": 7.838, "b": 4.524, "c": 15.002, "beta": 100.01}, "sites": [["Hf", "1a", 0, 0, 0], ["Hf", "1a", 0.2493, 0, 0.7494], ["Hf", "1a", 0.498, 0, 0.4985], ["Hf", "1a", 0.7487, 0, 0.2492], ["Hf", "1b", 0.2466, 0.5, 0.2482], ["Hf", "1b", 0.4956, 0.5, 0.9982], ["Hf", "1b", 0.7458, 0.5, 0.7485], ["Hf", "1b", 0.9968, 0.5, 0.4984], ["Rh", "1a", 0.4352, 0, 0.3105], ["Rh", "1a", 0.6852, 0, 0.0618], ["Rh", "1a", 0.9348, 0, 0.8116], ["Rh", "1b", 0.9346, 0.5, 0.3106], ["Ir", "1a", 0.1852, 0, 0.5613], ["Ir", "1b", 0.1856, 0.5, 0.0617], ["Ir", "1b", 0.4354, 0.5, 0.8114], ["Ir", "1b", 0.6849, 0.5, 0.5614], ["Bi", "1a", 0.1224, 0, 0.3722], ["Bi", "1a", 0.3764, 0, 0.1248], ["Bi", "1a", 0.6266, 0, 0.8756], ["Bi", "1a", 0.8735, 0, 0.6254], ["Bi", "1b", 0.1188, 0.5, 0.8727], ["Bi", "1b", 0.3718, 0.5, 0.6234], ["Bi", "1b", 0.6217, 0.5, 0.3721], ["Bi", "1b", 0.8694, 0.5, 0.1239]], "relaxed_in": "r²SCAN", "starting_structure": "a calculated one from the Open Quantum Materials Database"}, "ground_state": {"method": "r²SCAN", "program": "dft", "energy_above_hull_meV_per_atom": 0, "magnetic_order": "none"}, "notes_on_the_results": {"notes": ["The gradients are for atoms at rest. Vzz is the tensor's principal value of largest size. A coupling is the size of eQVzz/h, for the isotope's tabulated quadrupole moment Q (Stone, IAEA, INDC(NDS)-0833, 2021, and for Bi arXiv:2503.19488). A site's number counts its element's sites in the structure's order.", "By Löwdin's projections in the DFT code, Bi2's p orbital along the axis of Vzz holds 1.17 electrons, and the two across it 1.20 each on average; Bi3's p orbital along the axis of Vzz holds 1.21 electrons, and the two across it 1.19 each on average; Bi5's p orbital along the axis of Vzz holds 1.21 electrons, and the two across it 1.19 each on average. These counts move charge from anions to cations, so they compare only between sites with like neighbours, and to about 0.03 electron. In our tests an imbalance of under 0.2 electron followed the gradient poorly.", "The gradient at Ir1, Ir2, Ir3 and Ir4 is less sure than the known error says.", "Where the asymmetry is near 1, Vzz's sign and axis say little."]}, "run_times": {"this_property": ["r²SCAN single point with electric field gradients (24 atoms, 64 k-points): 2.1 min on 4 vCPUs (Intel Xeon).", "r²SCAN single point (24 atoms, 64 k-points): 67 s on 16 vCPUs (AMD EPYC).", "Together these used 26 vCPU-minutes."]}}